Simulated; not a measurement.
{"formula": "SrLa2Ag3", "space_group": "P4/mmm", "property": "phonon-limited electrical resistivity", "method": {"name": "Harmonic phonons and their coupling to the electrons by linear response in r²SCAN, without spin–orbit coupling, and then the Boltzmann equation, whose result our own script scales to the converged plasma energy", "program": "dft", "known_error": "In our tests it gave 0.35 to 1.6 times the measured resistivities of 37 compounds, and typically 0.85 times."}, "notes": ["The mesh of phonons stands for a supercell 12 Å wide. The electrons' smearing of 0.4 eV, with which the phonons were calculated, can hide a weak charge-density wave. For the sums over the Fermi surface, the phonons and their coupling were interpolated onto a much denser mesh.", "The resistivity that is given without an axis is the inverse of the conductivity's mean over directions, the mean free path is a mean too, and the plasma energy a root mean square.", "In our tests on 20 superconductors, λ in r²SCAN was typically 1.5 times the value inferred from experiment."], "values": {"resistivity_300K_microohm_cm": 38, "resistivity_by_axis_300K_microohm_cm": {"a": 32, "c": 58}, "resistivity_rise_300K_percent_per_K": 0.34, "resistivity_77K_microohm_cm": 8.7, "resistivity_of_8nm_wire_along_best_of_three_axes_300K_microohm_cm": 39, "current_weighted_mean_free_path_300K_nm": 3.9, "drude_lifetime_300K_fs": 7.0, "electronic_thermal_conductivity_by_wiedemann_franz_300K_W_per_m_K": 19, "plasma_energy_eV": 4.3, "plasma_energy_by_axis_eV": {"a": 4.7, "c": 3.5}, "root_mean_square_fermi_speed_1e6_m_per_s": 0.51, "states_of_both_spins_at_fermi_level_per_eV_per_atom": 0.77, "electron_phonon_coupling_lambda": 0.59, "transport_electron_phonon_coupling": 0.59, "phonon_energy_below_which_half_of_the_transport_coupling_lies_meV": 6.7, "phonon_energy_below_which_half_of_the_resistivity_at_77K_lies_meV": 6.3}, "structure": {"cell": {"a": 3.838, "c": 11.587}, "sites": [["Sr", "1a", 0, 0, 0], ["La", "2g", 0, 0, 0.3348], ["Ag", "1d", 0.5, 0.5, 0.5], ["Ag", "2h", 0.5, 0.5, 0.1823]], "relaxed_in": "r²SCAN", "starting_structure": "a calculated one from the Alexandria database"}, "ground_state": {"method": "r²SCAN", "program": "dft", "energy_above_hull_meV_per_atom": 19, "magnetic_order": "none"}, "notes_on_the_results": {"notes": ["In μΩ cm, the resistivity is 1207 times the transport coupling, λ_tr, over the square of the plasma energy in eV, times 0.99 for how fully 300 K excites the phonons, and times 0.98 for the rest: the current favours the states that scatter least, and the bands change within kT of the Fermi level. The rise with temperature and the value at 77 K are by Ziman's formula, which at 77 K lay 10 to 80% above the full Boltzmann equation in our tests.", "The wire is a square one along a, the best of three directions at right angles, whose walls scatter every electron diffusely. Wires in other directions may differ: in our two tests on cubic metals, they gave up to 7% more in NiAl, and about twice as much in ReO₃.", "The mean free path isn't scaled to the converged plasma energy, and its convergence with the mesh for the Fermi surface wasn't checked. With an eighth of the points on the mesh for the Fermi surface, the resistivity comes out 1% higher, and changes by up to 3% along single directions, and the wire's differs by under 1%. The full mesh's density of states is within 3% of the converged one. The phonons' own mesh wasn't refined. The phonons were calculated directly at none of the wavevectors that would double the primitive cell, so an instability there could be missed."]}, "run_times": {"this_property": ["r²SCAN single point, 2 runs (6 atoms): 7 s (50 k-points) and 19 s (486 k-points) on 4 vCPUs (Intel Xeon).", "r²SCAN relaxation (6 atoms, 256 k-points, 2 steps): 13 s on 4 vCPUs (Intel Xeon).", "r²SCAN DFPT electron–phonon coupling with its ground state, Boltzmann resistivity and Eliashberg equations (6 atoms, 243 k-points, 9-point q-mesh, 4,608-point fine k- and q-mesh): 52 min on 60 vCPUs (Intel Xeon).", "Together these used 52 vCPU-hours."]}}